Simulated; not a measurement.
{"step": "CH2CHC* → CHCHC* + H*", "face": "NiSi₂(111)", "about": "Part of a network of reactions for the thermal atomic layer deposition of NiSi2 on itself. The slab was cut from the crystal at rev-vdW-DF2's lattice (a = 5.437 Å), and is 10.9 Å thick, with its lowest 50% of atoms held and Si outermost. In rev-vdW-DF2 it had the lowest surface energy of 18 endings of 9 low-index faces that aren't polar, each in its smallest cell, at chemical potentials midway between those of the film's equilibria with its two neighbouring solids. In rev-vdW-DF2's tests of this slab with Cl, CO and an adatom, a finer k-mesh than the energies' moved an energy of adsorption by up to 0.02 eV (2.5%), a wider cell (where the site was the same) by 0.009 eV (1.1%), and more held layers by 0.01 eV (1.2%), where the percentages are of those energies' mean size.", "method": "Plane-wave PAW DFT in our DFT code. rev-vdW-DF2 made the structures and vibrations, from starts that learned potentials proposed, and r²SCAN+rVV10, optB88-vdW and RPBE are single points on those structures. optB88-vdW is close kin to rev-vdW-DF2, so their agreement shows little, and RPBE has no dispersion, so it binds large fragments too weakly. A star marks what is adsorbed. Each fragment is alone in its cell on a clean face, where a film that grows is crowded and rough. Energies are electronic, with no zero-point energy unless they say so. The slab is Ni36Si72, with its lowest 54 atoms held, in a cell of 1.15 nm² by 27.5 Å, with a dipole correction. Its k-mesh is 2×2 shifted for structures and 3×3 shifted for energies, which are extrapolated from a Gaussian smearing of 0.2 eV. Each energy had a search for lower electronic states. rev-vdW-DF2's also tested for a magnet, and the other methods have spin only where it found one. Wavenumbers are with the slab held still, so by the reduced mass the stretch of a bond to one of its atoms is too low, by up to about half where that atom is much the lighter. Reactants and products are each at their lowest found, and apart, from runs that aren't among those timed here. Atoms count as bonded within 1.22 times the sum of their covalent radii plus 0.1 Å, and hollows of different stacking aren't told apart.", "search": "The learned potential PET-MAD began 18 scans and 40 guesses with the bonds half made, and refined the lowest, which it also tried at 24 other places. Another learned potential climbed from 32 copies of the lowest tops. DFT tried 3 of the lowest paths, and a lower one may exist. Moves between sites and conformers are taken to be faster than the step. One calculator jumped between all these structures, which is the likely cause of any warning on its trajectory's energy.", "known_errors": ["Against 15 barriers of small molecules on Ru, Rh, Ir and NiAl, derived from measurements (three are those of functionals that match molecular beams, one of them RPBE), the mean absolute error was 0.41 eV (46% of the mean size) in rev-vdW-DF2, 0.50 (55%) in r²SCAN+rVV10, 0.35 (39%) in optB88-vdW and 0.16 (18%) in RPBE. On average rev-vdW-DF2 put the 7 from the gas 0.56 eV (77%) too low, the 5 splittings on the surface 0.29 eV (31%) too low and the 3 recombinations 0.28 eV (22%) too high. In rev-vdW-DF2, 29 differences between them of over 0.2 eV (0.87 on average) were 58% off, and 86% had the right sign. So rev-vdW-DF2 missed our pass mark (0.2 eV and 25%, with differences under 50% off and 85% right in sign). RPBE met it. Trends between faces are barely tested. No measured case had a halogen, a precursor or a large ligand, or was on Mo or a silicide.", "A random 162 steps were searched again on PET-MAD alone, about three times as hard and from another seed. In rev-vdW-DF2 its top was over 0.1 eV lower (about 14% of a typical barrier) in 24, and that much higher in 11. Only 10 of the lower ones were converged saddles that lead to the products, and those were at most 0.5 eV lower.", "As a test of the program alone, VASP made r²SCAN+rVV10 single points on the same structures for 1099 steps of smaller fragments without spin. Its barriers differed from our DFT code's by a mean 0.004 eV (0.6% of their mean size), and by at most 0.03."], "outcome": "The top is a saddle that was converged on DFT's forces, with a negative curvature along its mode. DFT relaxations from its two sides gave the structures before and after it. Those could stop at 0.05 eV/Å, so either may be a shelf and no true minimum.", "top_above_the_reactants_eV": {"rev-vdW-DF2": 1.43, "r²SCAN+rVV10": 1.65, "optB88-vdW": 1.42, "RPBE": 1.48, "range": "0.23 eV, 15% of their mean size (0.23 eV without RPBE)"}, "reaction_energy_eV": {"rev-vdW-DF2": 0.14, "r²SCAN+rVV10": 0.15, "optB88-vdW": 0.08, "RPBE": 0.12, "range": "0.07 eV, 57% of their mean size (0.07 eV without RPBE)", "signs": "agree"}, "rates": {"about": "By transition-state theory, at kT/h over the highest in free energy of the top and the two sides, with no tunnelling, diffusion or count of equivalent paths. Where two fragments meet, a constant is per site, and is to be multiplied by both coverages. The adsorbate's atoms vibrate harmonically on a rigid slab, with imaginary modes and those under 50 cm⁻¹ raised to that, which understates the entropy of what is loosely bound.", "°C": [200, 300, 400], "forward": {"rev-vdW-DF2_zero_point_change_to_the_top_eV": -0.19, "rev-vdW-DF2_prefactor_over_the_top_at_300_°C_per_s": "4.8e+12", "log10_rate_constant_per_s": {"rev-vdW-DF2": [-0.6, 1.8, 3.4], "r²SCAN+rVV10": [-3.0, -0.2, 1.8], "optB88-vdW": [-0.6, 1.8, 3.5], "RPBE": [-1.2, 1.3, 3.1], "range": [2.4, 2.0, 1.7], "range_without_RPBE": [2.4, 2.0, 1.7]}}, "backward": {"rev-vdW-DF2_zero_point_change_to_the_top_eV": -0.09, "rev-vdW-DF2_prefactor_over_the_top_at_300_°C_per_s": "7.2e+12", "log10_rate_constant_per_s": {"rev-vdW-DF2": [0.1, 2.3, 3.9], "r²SCAN+rVV10": [-2.3, 0.4, 2.3], "optB88-vdW": [-0.5, 1.8, 3.5], "RPBE": [-0.7, 1.7, 3.4], "range": [2.4, 1.9, 1.6], "range_without_RPBE": [2.4, 1.9, 1.6]}}}, "in_rev-vdW-DF2": {"apart": {"CH2CHC*": "C to 1 Ni and 1 Si; C to 1 Si", "CHCHC*": "C to 1 Ni and 2 Si; C to 1 Si", "H*": "H to 1 Si"}, "along_the_path": {"before": {"eV_against_the_top_on_the_structures_mesh": -1.1, "parting_C4–H6_Å": 1.1, "bonded": "C to 1 Ni and 2 Si; C to 1 Si"}, "top": {"eV_against_the_top_on_the_structures_mesh": 0.0, "parting_C4–H6_Å": 1.56, "bonded": "C to 1 Ni and 2 Si; C to 1 Si; H to 1 Si"}, "after": {"eV_against_the_top_on_the_structures_mesh": -1.21, "parting_C4–H6_Å": 3.74, "bonded": "C to 1 Ni and 2 Si; C to 1 Si; H to 1 Si"}}, "at_the_top": {"bonds_to_the_slab_Å": {"C1–Si(s)": [1.94, 1.94], "C1–Ni(s)": [2.04], "C4–Si(s)": [1.92], "H6–Si(s)": [1.81]}, "own_bonds_Å": {"C1–C2": 1.45, "C2–H3": 1.1, "C2–C4": 1.4, "C4–H5": 1.1}, "bader_charge_e": -2.06, "bader_charges_e": {"C1": -1.34, "C2": -0.01, "H3": 0.04, "C4": -0.69, "H5": 0.05, "H6": -0.11}, "work_function_eV": {"clean": 4.74, "with_it": 4.48}, "d_band_centre_of_the_bonded_atoms_when_clean_eV": -2.67, "largest_move_of_a_slab_atom_Å": 0.39, "wavenumbers_cm-1": "1300i 186 257 333 406 458 511 645 738 843 872 1008 1096 1128 1257 1359 2992 3018", "structure_Å": "C1 0.00 0.00 0.98; C2 -0.76 -0.70 2.00; H3 -0.58 -0.43 3.05; C4 -1.66 -1.72 1.68; H5 -2.28 -2.13 2.49; H6 -1.00 -3.08 1.31; Ni(s) -0.57 -0.28 -0.96; Si(s) -0.32 1.76 0.24; Si(s) 1.36 -1.08 0.11; Si(s) -2.40 -1.43 -0.06; Si(s) -0.57 -4.41 0.16"}}, "run_times": ["a search for a fragment's poses with the learned potential PET-MAD (114 atoms): 798 s on 16 vCPUs (AMD EPYC).", "a search for a step's saddles with the learned potential PET-MAD (114 atoms): 1,057 s on 16 vCPUs (AMD EPYC).", "rev-vdW-DF2 search for a saddle and its ends in our DFT code, with the learned potential PET-MAD choosing the steps (114 atoms): 1,378 s on 16 vCPUs (AMD EPYC).", "rev-vdW-DF2 relaxation of a slab in our DFT code (108 atoms): 33 s on 16 vCPUs (AMD EPYC).", "rev-vdW-DF2 single point on a slab in our DFT code, with a search for lower electronic states, 3 runs (108 to 114 atoms): 26 to 566 s each on 16 vCPUs (AMD EPYC).", "r²SCAN+rVV10 single point on a slab in our DFT code, with a search for lower electronic states, 2 runs (108 to 114 atoms): 128 to 287 s each on 16 vCPUs (AMD EPYC, Intel Xeon).", "optB88-vdW single point on a slab in our DFT code, with a search for lower electronic states, 2 runs (108 to 114 atoms): 47 to 70 s each on 16 vCPUs (AMD EPYC).", "RPBE single point on a slab in our DFT code, with a search for lower electronic states, 2 runs (108 to 114 atoms): 45 to 62 s each on 16 vCPUs (AMD EPYC).", "searches for saddles and their ends with a learned potential, and not DFT (114 atoms): 22 s on one shared H100.", "rev-vdW-DF2 force constants of an adsorbate by finite differences in our DFT code (114 atoms): 751 s on 16 vCPUs (AMD EPYC)."]}